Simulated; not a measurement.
{"property": "core-level binding energies and their shifts (XPS)", "surface": "amorphous HfO₂ with 6.7 F per nm²", "species": "CHF3 (trifluoromethane), adsorbed whole. 1 of its F is bonded to 1 Hf of the surface.", "structure_from": "r²SCAN+rVV10 in our DFT code relaxed it, after a search with a learned potential. It's the lowest structure found in which the adsorbate stays whole, and its reactions, which may lead lower, weren't searched for. In that functional it lies at -0.69 eV from the clean slab and the free adsorbate.", "series": ["Core levels after adsorption of the fluoromethanes on amorphous HfO₂ with 6.7 F per nm², changing the number of F", "Core levels after adsorption of compounds of C on amorphous HfO₂ with 6.7 F per nm², changing the ligands"], "slab": "The slab was cut from a glass that the learned potential PET-MAD-S 1.6 quenched from the melt, and that r²SCAN+rVV10 relaxed to zero stress. Its lower part is held, and carries three split water molecules. That potential placed the water, and annealed the slab, and r²SCAN+rVV10 then chose among several forms. The top's F atoms took the places of the hydroxyls from four split water molecules. Here its cell has 55 O, 28 Hf, 11 F, 7 H and C in all, on 1.19 nm², which makes 0.84 of the added species per nm². This is one patch of 1.2 nm² of one glass, whose sites differ from each other and from other patches'. The clean face is metastable, as a rearranged form of a slab of 97 atoms lies about 0.3 eV lower in r²SCAN+rVV10.", "definition": "A binding energy is the energy that takes one electron out of that atom's core shell, with the other electrons relaxed and the nuclei held, as in the main line of an X-ray photoelectron spectrum (XPS). It counts from the clean face's vacuum level, with the substrate's own lines held where they are on the clean face, as spectra are aligned in practice. A measured spectrum counts from the sample's Fermi level, and so lies several eV lower, so it's the distances between the lines here, the substrate's included, that compare with one. A shift is this line less the other, so that a positive one is a higher binding energy. Its initial-state part is the change in the depth of the shell's Kohn–Sham level without a hole, and its final-state part is the rest, which is negative where the hole is better screened. Satellites, multiplets and vibrations are left out.", "method": "Plane-wave PAW DFT in VASP 6.6.1, in r²SCAN, HSE06 and PBEsol, all on that one structure, with a cutoff of 450 eV, real-space projectors, Gaussian smearing of 0.05 eV, the Γ point, and the Coulomb kernel cut off across the vacuum. The PAW files are O, Hf_sv_GW, F, H and C. Each energy is the difference of two self-consistent total energies, with and without the hole (ΔSCF). The hole is spherical and has no spin, and the rest of the core is frozen. The runs have no spin. The electron leaves the slab. Our own classical correction turns the thin slab, with a hole in every cell, into a thick solid with one hole. It treats the hole as a charge in a layered dielectric (after Komsa and Pasquarello, Phys. Rev. Lett. 110, 095505, 2013), whose permittivity is the slab's own answer to a field in r²SCAN. With a hole the bands' fillings are held, with few or no empty bands, so VASP's warnings of too few bands and of their order are expected. The energy is minimised until a step gains under 3 meV, or for at most 16 steps (twice, if those still gain over 30), in PBEsol from the ground state's orbitals, and then in each other functional from the last one's. That aims at the state which grows out of the ground state, though where the hole pulls an empty level down, electrons can drift into it. Charges are Bader's, from critic2, and count the hole's own. They're only a rough guide to a shift, since a hole makes its atom's basin swell, and the border between two atoms of one element moves easily. So a species' gain of Bader electrons overstates what the hole draws from the slab, most of all where its atom is bonded to the surface. A bond here is a distance within about 0.4 Å of the sum of two covalent radii.", "scale": "The calculation gives only differences, so each functional is made to match one measured line of each element, which no shift depends on: F 1s at 694.31 eV in HF gas (as given by Beach, 1985); C 1s at 290.84 eV in CH4 gas (as given by Wang and Chong, 2025); Hf 4f7/2 at 14.2 eV from the Fermi level in hafnium (as given by the X-Ray Data Booklet), with HSE06 made to match r²SCAN on HfCl4 gas instead; O 1s at 539.9 eV in H2O gas (as given by Ozaki et al., 2016). ", "known_errors": "Our lab check was on OH, water and small molecules on oxides, half of them on TiO₂. r²SCAN missed 14 measured shifts between two lines of one element in one sample by 0.30 eV on average, or 11% of their mean size (HSE06 by 0.31 eV and PBEsol by 0.29 eV), and by 1.1 at most, and had the right sign in 14 of the 14 of 0.2 eV or more. It missed 4 distances between lines of unlike elements by 0.34 eV on average, or 0.16% (HSE06 by 0.26 eV and PBEsol by 0.53 eV), and by 0.5 at most. That met our own marks. It had no case like this one, with such a species on this sort of substrate, so these values' errors may be larger. A transition metal's own line in a compound is less sure: r²SCAN missed 6 measured shifts of Ti, Cr, Fe and Co between gases by 0.45 eV on average, or 18% (HSE06 by 0.30 eV). The scale of Hf is set in a metallic crystal, and carries over to other materials less well. On such scales r²SCAN's binding energies of gases were off from measurements by -0.1 to +0.1 eV for Sn, -1.2 to -0.3 eV for Ti, -1.1 to -0.3 eV for Cr, +0.3 to +0.4 eV for Fe and +0.2 to +0.9 eV for Co (at most 0.3%), and no other element was tested. A distance between such a line and another element's has that error too, and shifts between like compounds should be surer. On the molecules by which we chose the PAW files, r²SCAN's shifts differed on average from those of all-electron PySCF, whose whole core relaxes, by 0.03 eV for F (3%; 8 molecules; 0.01 eV in the final-state part alone), 0.05 eV for C (1%; 10 molecules; 0.03 eV in the final-state part alone), 0.04 eV for Hf (2%; 3 molecules; 0.25 eV in the final-state part alone) and 0.03 eV for O (2%; 8 molecules; 0.05 eV in the final-state part alone). In tests on a few insulators and semiconductors, a line moved by 0.03 eV on average and 0.16 at most with the holes twice as far apart, at the same coverage (21 holes, in PBEsol); by 0.03 eV on average and 0.10 at most with a thicker slab (9 holes, in PBEsol); by 0.01 eV on average and 0.08 at most with a finer k-mesh (15 holes, in PBEsol); by 0.03 eV on average and 0.13 at most with a cutoff of 600 eV and exact projectors (9 holes, in r²SCAN). Between our thin slabs of one compound, the distance of the substrate's own lines from each other varies by up to about 0.4 eV (0.7 in SrTiO₃). No shift of a surface species from a free molecule was checked against measurements, and such a one also has the error of the face's vacuum level. The lines are for this coverage, and include the field of the species in the other cells. In three PBEsol tests outside metals, a quarter of the coverage moved a line by 0.14 to 0.37 eV, or 14 to 27% of the species' change to the vacuum level. A line also depends on its structure: bonds 0.02 Å shorter moved one molecule's Hf 4f by 0.22 eV.", "substrate": {"about": "Its own lines are of a hole on one atom near the clean slab's middle, which is only 7 Å under its outermost atoms, moved by their initial-state shifts to the mean of that element's atoms there.", "binding_energy_eV": {"Hf 4f7/2": {"r²SCAN": 21.88, "HSE06": 21.89, "PBEsol": 21.55}, "O 1s": {"r²SCAN": 535.63, "HSE06": 535.63, "PBEsol": 535.78}}, "standard_deviation_of_those_atoms'_levels_in_r²SCAN_eV": {"Hf": 0.26, "O": 0.31}, "electronic_permittivity_in_the_slab's_middle_in_r²SCAN": 4.3, "change_of_the_vacuum_level_from_the_clean_face's_in_r²SCAN_eV": -0.02}, "lines": [{"line": "F 1s", "atom": "F1", "which_is": "F in CHF3, bonded to C, and to Hf of the surface", "atoms_like_it_with_itself": 1, "bond_lengths_ang": {"C": [1.38], "surface Hf": [2.52]}, "height_over_the_clean_face's_outermost_heavy_atom_ang": -1.4, "binding_energy_eV": {"r²SCAN": 694.27, "HSE06": 694.28, "PBEsol": 694.12}, "shifts": [{"from": "free CHF3's F bonded to C", "eV": {"r²SCAN": -0.29, "HSE06": -0.28, "PBEsol": -0.43}, "initial-state_part_in_r²SCAN_eV": 1.49, "final-state_part_in_r²SCAN_eV": -1.78}], "in_r²SCAN": {"bader_charge_without_and_with_the_hole_e": [-0.67, 0.05], "species'_gain_of_bader_electrons_with_the_hole": 0.09, "correction_for_the_hole's_images_already_included_eV": 2.66}}, {"line": "C 1s", "atom": "C2", "which_is": "C in CHF3, bonded to H and 3 F", "atoms_like_it_with_itself": 1, "bond_lengths_ang": {"H": [1.09], "F": [1.32, 1.34, 1.38]}, "height_over_the_clean_face's_outermost_heavy_atom_ang": -1.2, "doubt": "Its energy was slow to settle, probably as electrons drifted into a level that the hole pulls down. So every functional's value may include some or all of that transfer, and a measured line may be split, or lie higher. ", "binding_energy_eV": {"r²SCAN": 298.54, "HSE06": 298.77, "PBEsol": 298.19}, "shifts": [{"from": "free CHF3's C bonded to H and 3 F", "eV": {"r²SCAN": -0.53, "HSE06": -0.48, "PBEsol": -0.66}, "initial-state_part_in_r²SCAN_eV": 1.03, "final-state_part_in_r²SCAN_eV": -1.56}], "in_r²SCAN": {"bader_charge_without_and_with_the_hole_e": [1.79, 0.88], "species'_gain_of_bader_electrons_with_the_hole": 0.12, "correction_for_the_hole's_images_already_included_eV": 2.68}}, {"line": "F 1s", "atom": "F3", "which_is": "F in CHF3, bonded to C", "atoms_like_it_with_itself": 2, "bond_lengths_ang": {"C": [1.32]}, "height_over_the_clean_face's_outermost_heavy_atom_ang": 0.1, "binding_energy_eV": {"r²SCAN": 694.51, "HSE06": 694.52, "PBEsol": 694.4}, "shifts": [{"from": "free CHF3's F bonded to C", "eV": {"r²SCAN": -0.05, "HSE06": -0.04, "PBEsol": -0.15}, "initial-state_part_in_r²SCAN_eV": 1.14, "final-state_part_in_r²SCAN_eV": -1.19}], "in_r²SCAN": {"bader_charge_without_and_with_the_hole_e": [-0.65, 0.09], "species'_gain_of_bader_electrons_with_the_hole": 0.08, "range_of_the_like_atoms'_initial-state_shifts_from_this_one_eV": [0.0, 0.17], "correction_for_the_hole's_images_already_included_eV": 2.85}}, {"line": "Hf 4f7/2", "atom": "Hf4", "which_is": "surface Hf bonded to 5 O and F, and to F of the species", "atoms_like_it_with_itself": 1, "bond_lengths_ang": {"O": [1.95, 2.04, 2.1, 2.17, 2.49], "F": [2.08], "species F": [2.52]}, "height_over_the_clean_face's_outermost_heavy_atom_ang": -3.4, "binding_energy_eV": {"r²SCAN": 22.64, "HSE06": 22.67, "PBEsol": 22.27}, "shifts": [{"from": "the substrate's own line", "eV": {"r²SCAN": 0.75, "HSE06": 0.78, "PBEsol": 0.71}, "initial-state_part_in_r²SCAN_eV": 0.63, "final-state_part_in_r²SCAN_eV": 0.12}], "in_r²SCAN": {"bader_charge_without_and_with_the_hole_e": [2.65, 2.79], "correction_for_the_hole's_images_already_included_eV": 2.3}}], "agreement_of_the_functionals": {"shifts_whose_sign_they_agree_on": 3, "shifts_whose_sign_they_disagree_on": 0, "other_shifts_within_0.1_eV_of_zero_in_one_or_more": 1, "their_mean_span": "0.12 eV, or 31% of the shifts' mean size"}, "clean_face's_top_atoms'_binding_energies_in_r²SCAN_eV": ["F bonded to 2 Hf, 1.6 Å deep: 691.22", "Hf bonded to 5 O and F, 3.2 Å deep: 22.53", "F bonded to Hf, 0.0 Å deep: 690.53", "Hf bonded to 6 O and F, 3.5 Å deep: 22.35", "Hf bonded to 5 F and O, 1.8 Å deep: 23.44", "Hf bonded to 3 O and 4 F, 2.7 Å deep: 22.87", "Hf bonded to 4 O and 2 F, 3.4 Å deep: 22.77"], "structure": {"about": "In Å, with z along the outward normal. The atoms with lines are numbered, and the rest of the species and the slab's nearest atoms follow.", "cell_ang": [[11.045, 0.0, 0.0], [-0.301, 10.819, 0.0], [0.0, 0.0, 23.0]], "atoms": ["F1 0.00 0.00 0.00", "C2 -0.11 1.37 0.19", "F3 -0.29 1.56 1.48", "Hf4 -0.81 -1.31 -1.99", "H -0.92 1.76 -0.42", "F 1.08 1.89 -0.16", "O -1.61 -1.94 -3.66", "O 0.20 0.20 -2.91", "F -2.30 -1.45 -0.54", "O 1.20 -1.89 -1.88", "O -2.17 0.37 -2.19", "F -1.81 3.94 -0.30", "F -3.37 1.92 -0.39", "O -0.44 -3.76 -2.28", "O -0.30 3.14 -2.46", "O 3.31 3.44 -1.38", "Hf 1.70 3.53 -2.61", "O 2.41 1.55 -2.97", "Hf -1.21 1.60 -3.63", "Hf 2.13 -0.53 -3.22", "Hf -0.92 -3.69 -4.46", "O -4.17 -1.45 -2.68", "Hf -3.97 0.01 -1.29", "O -1.76 0.23 -5.01"]}, "run_times": ["the ground state of a slab in VASP, in PBEsol and then r²SCAN and then HSE06, with its answer to a field (102 atoms): 2,369 s on 16 vCPUs (AMD EPYC).", "a core hole of a slab in VASP, in PBEsol and then r²SCAN and then HSE06, 4 runs (102 atoms): 1,065 to 1,136 s each on 16 vCPUs (AMD EPYC, Intel Xeon)."]}